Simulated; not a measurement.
{"material": "amorphous SiO₂/largely crystalline HfO₂ with an oxide layer of 75% Mg and 25% W", "family": "dipole layers between amorphous silica and largely crystalline hafnia", "design": {"dopant": "Mg", "codopant": "W", "share": 25}, "added_cations_1e14_per_cm2": {"Mg": 5.44, "W": 1.81}, "method": "Learned potentials made this structure. NEP89 quenched the two films, and PET-MAD relaxed them, and then, with every mass set to 25 u, melted the middle of the stack at 5000 K, held it at 3200 K for 4.5 ps, cooled it to 1400 K in 9 ps and then to 100 K, and relaxed it. r²SCAN at 500 eV (PAW, Γ point, dipole correction) then relaxed it for up to 12 steps, towards 0.12 eV/Å. Atoms tagged 0 stayed where the potentials put them, and those tagged 2 moved as one body. The undoped stacks' and crystalline oxides' values were calculated beforehand in the DFT code, with the same PAW files. A threshold shift is the vacuum step of a blank, which is the same stack with a layer of HfO₂, less this stack's.", "check_against_measurements": "This method missed its check: for six elements, differences between mean shifts were 0.32 V off, where 0.25 was allowed and predicting no change gives 0.44. That supports a large change's direction, and not its size. The other quantities are unchecked. No measured shift was compared for W.", "limits": "There is no silicon channel, gate metal or fixed charge, and the layer was put at the interface by hand. The potentials have no explicit long-range electrostatics. PET-MAD's energies favour large dipoles more than r²SCAN's do, so it probably exaggerates differences between layers. The slab's free faces can set its gap. The melt's height is fixed by an assumed volume for each oxide, which the added thickness mostly repeats.", "note": "This is one small glass. Its step scatters from glass to glass by 0.6 to 1.2 V, depending on the layer, so only the mean of many is a prediction. A state's shares are as the DFT code divides it among the atoms, and another division would give other shares.", "zero_of_the_shifts": "The blank only adds HfO₂ to HfO₂, which should shift nothing, yet its vacuum step lies 0.26 ± 0.05 V from that of the stack with no layer, for an unknown cause. So the zero of these shifts is unsure by about that much, and those from the blank were mostly more negative than the measured ones. This layer's mean shift is negative from the blank and positive from the stack with no layer, so the calculation doesn't show which way it moves a threshold.", "threshold_shift_of_all_cells_V": {"mean": -0.252, "standard_error": 0.067, "cells": 127, "mean_from_the_stack_with_no_layer": 0.016}, "r2SCAN": {"vacuum_step_hafnia_less_silica_eV": -2.24, "slab_gap_eV": 2.447, "highest_filled_state_shares": {"Si": 0.04, "O": 0.94, "Hf": 0.0, "W": 0.0, "Mg": 0.02}, "lowest_empty_state_shares": {"Si": 0.0, "O": 0.37, "Hf": 0.12, "W": 0.5, "Mg": 0.0}, "threshold_shift_V": 0.714, "largest_force_left_eV_per_angstrom": 0.066, "dopants": {"Mg": {"effective_coordination_number": 3.57, "oxygen_bond_angstrom": 2.004, "share_of_its_oxygens_on_Si": 0.7, "share_of_its_oxygens_on_Hf": 0.6}, "W": {"effective_coordination_number": 4.49, "oxygen_bond_angstrom": 1.839, "share_of_its_oxygens_on_Si": 0.0, "share_of_its_oxygens_on_Hf": 0.9}}, "Si_O_Si_bridges": 40, "oxygens_on_one_Si": 17, "O_O_bonds": 0}, "structure_from_the_learned_potentials": {"cell_angstrom": [10.5, 10.5, 29.0], "elements": "Si Si O O Si O Si O Si Si O O O O O O Si O O Si O O Si O O O O O Si O O O O Si O O Si Si O O Si O Si Si O O Si Si O O O O O O Si O O O O O O O Si O O Si O Si Si O O Si O O O Hf Hf O Hf Hf O Hf Hf O O O O O O Hf O O O O O O O O O Hf Hf O O O Hf Hf O O O Hf O O O O Hf O Hf O O Hf Hf O Hf Hf Hf Hf O O O O O Hf O Hf O O O O O Hf O O O Hf O O O O O W O O W O O Mg Mg O O O Mg Mg Mg Mg", "tags": "10101111000111100010000110110000000110011110001110101001110001100001000111221222111212212211122122212112111212222121112212112121112222112121112211111111111111111111", "positions_angstrom": [[0.292, 5.191, 16.758], [3.743, 7.962, 6.287], [8.563, 8.818, 13.508], [6.683, 7.696, 8.182], [9.845, 8.706, 12.502], [1.771, 7.792, 9.915], [4.082, 8.798, 13.78], [2.675, 5.549, 9.336], [7.82, 4.75, 7.34], [2.595, 2.684, 7.617], [5.491, 1.182, 6.454], [3.256, 0.192, 11.28], [6.786, 6.73, 12.991], [0.481, 7.629, 13.048], [8.195, 10.108, 9.557], [7.615, 5.301, 8.859], [2.109, 6.927, 8.597], [10.08, 1.79, 8.453], [4.703, 5.22, 12.437], [6.416, 6.373, 9.067], [4.412, 10.348, 8.416], [3.906, 3.559, 7.936], [4.159, 0.345, 6.879], [4.849, 10.424, 13.38], [4.42, 7.925, 12.378], [9.396, 4.462, 7.177], [4.626, 2.305, 12.336], [5.969, 0.248, 11.074], [6.806, 7.455, 6.57], [1.114, 6.364, 7.465], [6.284, 1.548, 8.95], [2.072, 2.208, 9.053], [2.573, 7.153, 5.435], [4.028, 4.717, 9.057], [5.128, 5.672, 8.404], [0.556, 2.004, 11.04], [9.6, 9.265, 9.548], [6.64, 1.864, 7.384], [7.368, 5.939, 6.315], [9.235, 5.346, 16.384], [7.977, 2.58, 12.249], [6.779, 3.669, 12.061], [0.494, 3.157, 12.254], [9.496, 8.738, 6.642], [3.752, 9.564, 5.987], [1.523, 3.654, 6.943], [4.658, 0.694, 11.927], [0.696, 1.453, 9.553], [4.652, 3.914, 10.305], [0.493, 5.216, 5.247], [5.945, 6.752, 10.55], [6.892, 3.44, 7.107], [1.074, 4.588, 11.896], [9.544, 8.254, 8.204], [1.056, 6.641, 5.873], [9.618, 8.348, 10.91], [9.387, 3.283, 12.592], [0.473, 10.28, 9.6], [3.296, 7.754, 7.852], [2.926, 1.389, 6.726], [8.011, 1.134, 6.987], [8.118, 1.802, 10.833], [5.177, 3.78, 11.82], [10.473, 7.84, 5.69], [5.292, 7.533, 5.955], [9.605, 1.288, 6.959], [10.063, 10.273, 6.577], [7.145, 0.762, 10.071], [0.107, 3.94, 6.239], [7.954, 8.522, 6.1], [10.096, 2.412, 5.851], [5.501, 6.668, 12.128], [4.105, 0.364, 18.302], [7.618, 0.224, 15.698], [1.952, 4.077, 21.936], [8.671, 0.576, 23.318], [8.173, 1.893, 16.879], [4.67, 7.582, 21.742], [3.424, 0.578, 23.327], [6.085, 2.328, 22.217], [3.254, 7.395, 14.623], [1.34, 8.138, 15.002], [1.376, 2.891, 18.242], [9.922, 4.08, 21.732], [8.442, 2.258, 20.428], [9.921, 0.579, 21.735], [4.72, 2.332, 23.694], [7.448, 0.727, 18.444], [4.67, 0.582, 21.74], [0.838, 5.828, 22.217], [9.85, 1.997, 18.124], [1.029, 6.506, 16.192], [6.059, 2.451, 16.044], [9.919, 7.58, 21.732], [1.951, 7.58, 21.937], [0.724, 2.531, 20.098], [9.969, 2.331, 23.692], [7.529, 9.329, 23.741], [7.528, 5.824, 23.746], [9.179, 0.221, 14.415], [6.085, 9.328, 22.219], [3.391, 2.26, 15.595], [3.315, 5.669, 19.726], [2.278, 2.329, 23.753], [7.848, 7.641, 19.802], [9.391, 0.671, 19.679], [6.635, 6.296, 15.725], [2.279, 9.329, 23.752], [2.959, 8.936, 19.583], [3.423, 7.578, 23.329], [7.2, 0.578, 21.926], [4.67, 4.086, 21.742], [1.95, 0.578, 21.939], [10.375, 10.246, 12.632], [0.838, 2.328, 22.221], [5.595, 2.418, 20.045], [4.724, 6.809, 15.902], [8.557, 5.736, 19.57], [9.97, 9.325, 23.692], [8.674, 7.575, 23.318], [9.244, 3.825, 19.598], [7.527, 2.326, 23.74], [5.712, 0.519, 19.414], [4.253, 7.405, 19.637], [0.837, 9.328, 22.22], [7.528, 5.596, 17.378], [7.201, 4.078, 21.927], [9.676, 1.838, 15.506], [0.361, 4.735, 18.416], [1.79, 1.169, 17.282], [7.197, 7.576, 21.934], [3.423, 4.078, 23.328], [9.969, 5.826, 23.689], [8.673, 4.076, 23.316], [5.906, 6.002, 20.095], [8.843, 9.285, 19.883], [4.72, 5.829, 23.704], [7.94, 3.638, 17.983], [2.277, 5.829, 23.748], [4.762, 4.31, 19.566], [4.52, 7.422, 17.709], [5.996, 9.07, 20.075], [4.722, 9.331, 23.698], [6.083, 5.826, 22.225], [0.809, 10.264, 19.248], [5.343, 8.54, 14.888], [2.165, 8.975, 16.898], [2.565, 9.531, 13.857], [5.566, 4.626, 17.708], [2.324, 10.084, 18.236], [4.164, 4.802, 15.49], [7.631, 1.476, 13.393], [4.48, 3.345, 16.441], [1.247, 2.233, 13.394], [1.085, 3.803, 16.339], [3.234, 9.496, 9.66], [1.218, 2.156, 15.318], [0.038, 9.578, 15.315], [7.448, 7.498, 17.953], [3.467, 3.285, 18.12], [1.277, 6.447, 11.521], [6.134, 0.875, 14.577], [1.719, 0.434, 12.588], [7.208, 7.766, 14.452]]}, "structure_after_r2SCAN": {"cell_angstrom": [10.5, 10.5, 29.0], "elements": "Si Si O O Si O Si O Si Si O O O O O O Si O O Si O O Si O O O O O Si O O O O Si O O Si Si O O Si O Si Si O O Si Si O O O O O O Si O O O O O O O Si O O Si O Si Si O O Si O O O Hf Hf O Hf Hf O Hf Hf O O O O O O Hf O O O O O O O O O Hf Hf O O O Hf Hf O O O Hf O O O O Hf O Hf O O Hf Hf O Hf Hf Hf Hf O O O O O Hf O Hf O O O O O Hf O O O Hf O O O O O W O O W O O Mg Mg O O O Mg Mg Mg Mg", "tags": "10101111000111100010000110110000000110011110001110101001110001100001000111221222111212212211122122212112111212222121112212112121112222112121112211111111111111111111", "positions_angstrom": [[0.472, 5.368, 16.757], [3.743, 7.962, 6.287], [8.664, 8.909, 13.505], [6.683, 7.696, 8.182], [9.934, 8.779, 12.494], [1.792, 7.801, 9.918], [4.189, 8.882, 13.758], [2.677, 5.55, 9.331], [7.82, 4.75, 7.34], [2.595, 2.684, 7.617], [5.491, 1.182, 6.454], [3.334, 0.236, 11.271], [6.828, 6.77, 12.994], [0.58, 7.716, 13.048], [8.226, 10.128, 9.554], [7.615, 5.301, 8.859], [2.109, 6.927, 8.597], [10.08, 1.79, 8.453], [4.743, 5.271, 12.426], [6.416, 6.373, 9.067], [4.412, 10.348, 8.416], [3.906, 3.559, 7.936], [4.159, 0.345, 6.879], [4.934, 10.498, 13.378], [4.497, 8.002, 12.355], [9.396, 4.462, 7.177], [4.695, 2.351, 12.332], [6.044, 0.273, 11.092], [6.806, 7.455, 6.57], [1.114, 6.364, 7.465], [6.284, 1.548, 8.95], [2.072, 2.208, 9.053], [2.573, 7.153, 5.435], [4.028, 4.717, 9.057], [5.128, 5.672, 8.404], [0.577, 2.037, 11.024], [9.621, 9.275, 9.542], [6.64, 1.864, 7.384], [7.368, 5.939, 6.315], [9.423, 5.584, 16.387], [8.026, 2.643, 12.209], [6.828, 3.734, 12.031], [0.541, 3.208, 12.215], [9.496, 8.738, 6.642], [3.752, 9.564, 5.987], [1.523, 3.654, 6.943], [4.731, 0.746, 11.919], [0.7, 1.458, 9.545], [4.66, 3.933, 10.308], [0.493, 5.216, 5.247], [5.974, 6.768, 10.549], [6.892, 3.44, 7.107], [1.124, 4.64, 11.872], [9.544, 8.254, 8.204], [1.056, 6.641, 5.873], [9.662, 8.383, 10.92], [9.438, 3.341, 12.554], [0.488, 10.288, 9.593], [3.296, 7.754, 7.852], [2.926, 1.389, 6.726], [8.011, 1.134, 6.987], [8.152, 1.856, 10.796], [5.222, 3.833, 11.809], [10.473, 7.84, 5.69], [5.292, 7.533, 5.955], [9.605, 1.288, 6.959], [10.063, 10.273, 6.577], [7.185, 0.79, 10.059], [0.107, 3.94, 6.239], [7.954, 8.522, 6.1], [10.096, 2.412, 5.851], [5.547, 6.715, 12.125], [4.275, 0.548, 18.275], [7.772, 0.346, 15.692], [2.145, 4.268, 21.889], [8.864, 0.767, 23.271], [8.327, 2.042, 16.839], [4.863, 7.772, 21.696], [3.618, 0.769, 23.281], [6.279, 2.518, 22.171], [3.385, 7.51, 14.615], [1.468, 8.271, 14.981], [1.531, 3.044, 18.193], [10.115, 4.271, 21.685], [8.641, 2.438, 20.396], [10.114, 0.77, 21.689], [4.914, 2.522, 23.647], [7.632, 0.899, 18.427], [4.864, 0.773, 21.693], [1.031, 6.019, 22.171], [10.026, 2.157, 18.086], [1.258, 6.661, 16.229], [6.215, 2.564, 16.051], [10.112, 7.77, 21.686], [2.144, 7.771, 21.891], [0.922, 2.725, 20.06], [10.162, 2.522, 23.645], [7.722, 9.52, 23.695], [7.721, 6.015, 23.7], [9.311, 0.336, 14.391], [6.278, 9.519, 22.173], [3.543, 2.416, 15.567], [3.496, 5.853, 19.713], [2.471, 2.519, 23.706], [8.018, 7.815, 19.749], [9.565, 0.836, 19.636], [6.788, 6.435, 15.719], [2.472, 9.52, 23.706], [3.129, 9.11, 19.548], [3.616, 7.769, 23.283], [7.393, 0.769, 21.879], [4.864, 4.276, 21.695], [2.144, 0.769, 21.893], [10.472, 10.314, 12.601], [1.031, 2.519, 22.174], [5.777, 2.599, 20.008], [4.871, 6.928, 15.873], [8.727, 5.912, 19.533], [10.163, 9.515, 23.645], [8.867, 7.765, 23.272], [9.417, 4.003, 19.551], [7.72, 2.516, 23.694], [5.886, 0.7, 19.377], [4.421, 7.587, 19.592], [1.03, 9.518, 22.174], [7.698, 5.777, 17.351], [7.394, 4.269, 21.881], [9.821, 1.961, 15.468], [0.544, 4.908, 18.401], [1.954, 1.322, 17.236], [7.39, 7.767, 21.887], [3.616, 4.269, 23.282], [10.162, 6.016, 23.642], [8.867, 4.266, 23.27], [6.092, 6.191, 20.042], [9.006, 9.463, 19.869], [4.913, 6.02, 23.657], [8.137, 3.808, 17.921], [2.47, 6.02, 23.702], [4.929, 4.486, 19.526], [4.67, 7.565, 17.669], [6.169, 9.255, 20.033], [4.915, 9.522, 23.652], [6.276, 6.017, 22.178], [0.985, 10.443, 19.217], [5.477, 8.65, 14.853], [2.337, 9.156, 16.85], [2.67, 9.629, 13.84], [5.737, 4.765, 17.682], [2.497, 10.254, 18.196], [4.358, 4.923, 15.45], [7.709, 1.548, 13.37], [4.641, 3.475, 16.426], [1.314, 2.303, 13.358], [1.215, 3.959, 16.31], [3.27, 9.49, 9.675], [1.365, 2.309, 15.28], [0.159, 9.692, 15.302], [7.619, 7.693, 17.908], [3.631, 3.441, 18.107], [1.311, 6.502, 11.525], [6.252, 0.923, 14.579], [1.812, 0.516, 12.558], [7.321, 7.848, 14.399]]}, "run_times": ["melt and quench of 2 cells with the learned potential PET-MAD, 64 runs (164 atoms): 1,999 to 5,488 s each on 4 vCPUs (AMD EPYC, Intel Xeon).", "r²SCAN relaxation, 128 runs (164 atoms): 104 to 896 s each on 16 vCPUs (AMD EPYC, Intel Xeon).", "HSE06 single point, 4 runs (164 atoms): 408 to 715 s each on 16 vCPUs (AMD EPYC, Intel Xeon)."]}